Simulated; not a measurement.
{"property": "core-level binding energies and their shifts (XPS)", "surface": "bare AlN(10-10)", "species": "What this step leaves on the surface.", "step": "Dissociative adsorption, on bare AlN(10-10): MoO₂Cl₂ dissociates at its bond to Cl", "equation": "MoO₂Cl₂ → MoO₂Cl* + Cl*", "notation": "A star marks what is bound to the surface.", "molecules": ["MoO₂Cl₂, dichlorodioxomolybdenum"], "structure_from": "r²SCAN+rVV10 in our DFT code relaxed it, after a search with a learned potential. In that functional the step's energy is -4.76 eV, where a negative one is downhill. That doesn't show that the step occurs, and the product may have lower forms.", "series": ["Core levels after a step on several surfaces: MoO₂Cl₂ dissociates at its bond to Cl, changing the surface"], "slab": "The slab was cut from the bulk crystal, with 4 bilayers and a bare, relaxed back. The lowest 2 are held. Here its cell has 48 Al, 48 N, Mo, 2 O and 2 Cl in all, on 0.93 nm², which makes 1.08 of the added species per nm².", "definition": "A binding energy is the energy that takes one electron out of that atom's core shell, with the other electrons relaxed and the nuclei held, as in the main line of an X-ray photoelectron spectrum (XPS). It counts from the clean face's vacuum level, with the substrate's own lines held where they are on the clean face, as spectra are aligned in practice. A measured spectrum counts from the sample's Fermi level, and so lies several eV lower, so it's the distances between the lines here, the substrate's included, that compare with one. A shift is this line less the other, so that a positive one is a higher binding energy. Its initial-state part is the change in the depth of the shell's Kohn–Sham level without a hole, and its final-state part is the rest, which is negative where the hole is better screened. Satellites, multiplets and vibrations are left out.", "method": "Plane-wave PAW DFT in VASP 6.6.1, in r²SCAN, HSE06 and PBEsol, all on that one structure, with a cutoff of 450 eV, real-space projectors, Gaussian smearing of 0.05 eV, the Γ point, and the Coulomb kernel cut off across the vacuum. The PAW files are Al_GW, N_GW, Mo_sv, O and Cl_GW. Each energy is the difference of two self-consistent total energies, with and without the hole (ΔSCF). The hole is spherical and has no spin, and the rest of the core is frozen. The runs have no spin. The electron leaves the slab. Our own classical correction turns the thin slab, with a hole in every cell, into a thick solid with one hole. It treats the hole as a charge in a layered dielectric (after Komsa and Pasquarello, Phys. Rev. Lett. 110, 095505, 2013), whose permittivity is the slab's own answer to a field in r²SCAN. With a hole the bands' fillings are held, with few or no empty bands, so VASP's warnings of too few bands and of their order are expected. The energy is minimised until a step gains under 3 meV, or for at most 16 steps (twice, if those still gain over 30), in PBEsol from the ground state's orbitals, and then in each other functional from the last one's. That aims at the state which grows out of the ground state, though where the hole pulls an empty level down, electrons can drift into it. Charges are Bader's, from critic2, and count the hole's own. They're only a rough guide to a shift, since a hole makes its atom's basin swell, and the border between two atoms of one element moves easily. So a species' gain of Bader electrons overstates what the hole draws from the slab, most of all where its atom is bonded to the surface. A bond here is a distance within about 0.4 Å of the sum of two covalent radii.", "scale": "", "known_errors": "Our lab check was on OH, water and small molecules on oxides, half of them on TiO₂. r²SCAN missed 14 measured shifts between two lines of one element in one sample by 0.30 eV on average, or 11% of their mean size (HSE06 by 0.31 eV and PBEsol by 0.29 eV), and by 1.1 at most, and had the right sign in 14 of the 14 of 0.2 eV or more. It missed 4 distances between lines of unlike elements by 0.34 eV on average, or 0.16% (HSE06 by 0.26 eV and PBEsol by 0.53 eV), and by 0.5 at most. That met our own marks. It had no case like this one, with such a species on this sort of substrate, so these values' errors may be larger. A transition metal's own line in a compound is less sure: r²SCAN missed 6 measured shifts of Ti, Cr, Fe and Co between gases by 0.45 eV on average, or 18% (HSE06 by 0.30 eV). The scale of Mo and Al is set in a metallic crystal, and carries over to other materials less well. On such scales r²SCAN's binding energies of gases were off from measurements by -0.1 to +0.1 eV for Sn, -1.2 to -0.3 eV for Ti, -1.1 to -0.3 eV for Cr, +0.3 to +0.4 eV for Fe and +0.2 to +0.9 eV for Co (at most 0.3%), and no other element was tested. A distance between such a line and another element's has that error too, and shifts between like compounds should be surer. On the molecules by which we chose the PAW files, r²SCAN's shifts differed on average from those of all-electron PySCF, whose whole core relaxes, by 0.17 eV for Mo (3%; 4 molecules; 0.04 eV in the final-state part alone), 0.09 eV for Cl (3%; 7 molecules; 0.03 eV in the final-state part alone), 0.03 eV for O (2%; 8 molecules; 0.05 eV in the final-state part alone), 0.15 eV for Al (6%; 6 molecules; 0.09 eV in the final-state part alone) and 0.04 eV for N (1%; 8 molecules; 0.02 eV in the final-state part alone). In tests on a few insulators and semiconductors, a line moved by 0.03 eV on average and 0.16 at most with the holes twice as far apart, at the same coverage (21 holes, in PBEsol); by 0.03 eV on average and 0.10 at most with a thicker slab (9 holes, in PBEsol); by 0.01 eV on average and 0.08 at most with a finer k-mesh (15 holes, in PBEsol); by 0.03 eV on average and 0.13 at most with a cutoff of 600 eV and exact projectors (9 holes, in r²SCAN). Between our thin slabs of one compound, the distance of the substrate's own lines from each other varies by up to about 0.4 eV (0.7 in SrTiO₃). No shift of a surface species from a free molecule was checked against measurements, and such a one also has the error of the face's vacuum level. The lines are for this coverage, and include the field of the species in the other cells. In three PBEsol tests outside metals, a quarter of the coverage moved a line by 0.14 to 0.37 eV, or 14 to 27% of the species' change to the vacuum level. A line also depends on its structure: bonds 0.02 Å shorter moved one molecule's Hf 4f by 0.22 eV.", "substrate": {"about": "Its own lines are of a hole on one atom near the clean slab's middle, which is only 4 Å under its outermost atoms, moved by their initial-state shifts to the mean of that element's atoms there.", "binding_energy_eV": {"Al 2p3/2": {"r²SCAN": 77.53, "HSE06": 77.4, "PBEsol": 77.48}, "N 1s": {"r²SCAN": 401.11, "HSE06": 401.12, "PBEsol": 401.35}}, "electronic_permittivity_in_the_slab's_middle_in_r²SCAN": 4.3, "change_of_the_vacuum_level_from_the_clean_face's_in_r²SCAN_eV": 1.06}, "lines": [{"line": "Mo 3d5/2", "atom": "Mo1", "which_is": "Mo in ClMoO2, bonded to 2 O and Cl, and to N of the surface", "atoms_like_it_with_itself": 1, "bond_lengths_ang": {"O": [1.67, 1.83], "Cl": [2.28], "surface N": [1.83]}, "height_over_the_clean_face's_outermost_heavy_atom_ang": 1.9, "doubt": "Its energy was slow to settle, probably as electrons drifted into a level that the hole pulls down. So every functional's value may include some or all of that transfer, and a measured line may be split, or lie higher. The functionals differ by over 1 eV, which is far more than usual.", "binding_energy_eV": {"r²SCAN": 236.58, "HSE06": 237.26, "PBEsol": 236.14}, "shifts": [{"from": "free MoO2Cl2's Mo bonded to 2 O and 2 Cl", "eV": {"r²SCAN": -3.04, "HSE06": -3.02, "PBEsol": -3.0}, "initial-state_part_in_r²SCAN_eV": -1.12, "final-state_part_in_r²SCAN_eV": -1.92}], "in_r²SCAN": {"bader_charge_without_and_with_the_hole_e": [2.45, 2.12], "species'_gain_of_bader_electrons_with_the_hole": 0.6, "correction_for_the_hole's_images_already_included_eV": 3.57}}, {"line": "Cl 2p3/2", "atom": "Cl2", "which_is": "Cl, bonded to Al of the surface", "atoms_like_it_with_itself": 1, "bond_lengths_ang": {"surface Al": [2.17]}, "height_over_the_clean_face's_outermost_heavy_atom_ang": 2.1, "binding_energy_eV": {"r²SCAN": 203.6, "HSE06": 203.55, "PBEsol": 203.64}, "shifts": [{"from": "free MoO2Cl2's Cl bonded to Mo", "eV": {"r²SCAN": -2.94, "HSE06": -3.04, "PBEsol": -2.93}, "initial-state_part_in_r²SCAN_eV": -1.91, "final-state_part_in_r²SCAN_eV": -1.03}], "in_r²SCAN": {"bader_charge_without_and_with_the_hole_e": [-0.8, -0.02], "species'_gain_of_bader_electrons_with_the_hole": 0.16, "correction_for_the_hole's_images_already_included_eV": 3.67}}, {"line": "O 1s", "atom": "O3", "which_is": "O in ClMoO2, bonded to Mo, and to Al of the surface", "atoms_like_it_with_itself": 1, "bond_lengths_ang": {"Mo": [1.83], "surface Al": [1.76]}, "height_over_the_clean_face's_outermost_heavy_atom_ang": 1.7, "binding_energy_eV": {"r²SCAN": 535.69, "HSE06": 535.63, "PBEsol": 535.79}, "shifts": [{"from": "free MoO2Cl2's O bonded to Mo", "eV": {"r²SCAN": -2.71, "HSE06": -2.81, "PBEsol": -2.68}, "initial-state_part_in_r²SCAN_eV": -1.56, "final-state_part_in_r²SCAN_eV": -1.15}], "in_r²SCAN": {"bader_charge_without_and_with_the_hole_e": [-1.23, -0.77], "species'_gain_of_bader_electrons_with_the_hole": 0.3, "correction_for_the_hole's_images_already_included_eV": 3.61}}, {"line": "Cl 2p3/2", "atom": "Cl4", "which_is": "Cl in ClMoO2, bonded to Mo", "atoms_like_it_with_itself": 1, "bond_lengths_ang": {"Mo": [2.28]}, "height_over_the_clean_face's_outermost_heavy_atom_ang": 3.3, "binding_energy_eV": {"r²SCAN": 203.66, "HSE06": 203.69, "PBEsol": 203.7}, "shifts": [{"from": "free MoO2Cl2's Cl bonded to Mo", "eV": {"r²SCAN": -2.89, "HSE06": -2.9, "PBEsol": -2.87}, "initial-state_part_in_r²SCAN_eV": -1.5, "final-state_part_in_r²SCAN_eV": -1.39}], "in_r²SCAN": {"bader_charge_without_and_with_the_hole_e": [-0.51, 0.11], "species'_gain_of_bader_electrons_with_the_hole": 0.3, "correction_for_the_hole's_images_already_included_eV": 3.85}}, {"line": "O 1s", "atom": "O5", "which_is": "O in ClMoO2, bonded to Mo", "atoms_like_it_with_itself": 1, "bond_lengths_ang": {"Mo": [1.67]}, "height_over_the_clean_face's_outermost_heavy_atom_ang": 2.6, "binding_energy_eV": {"r²SCAN": 535.63, "HSE06": 535.66, "PBEsol": 535.73}, "shifts": [{"from": "free MoO2Cl2's O bonded to Mo", "eV": {"r²SCAN": -2.77, "HSE06": -2.79, "PBEsol": -2.73}, "initial-state_part_in_r²SCAN_eV": -1.2, "final-state_part_in_r²SCAN_eV": -1.57}], "in_r²SCAN": {"bader_charge_without_and_with_the_hole_e": [-0.76, -0.51], "species'_gain_of_bader_electrons_with_the_hole": 0.37, "correction_for_the_hole's_images_already_included_eV": 3.67}}, {"line": "Al 2p3/2", "atom": "Al6", "which_is": "surface Al bonded to 3 N, and to O of the species", "atoms_like_it_with_itself": 1, "bond_lengths_ang": {"N": [1.87, 1.88, 1.93], "species O": [1.76]}, "height_over_the_clean_face's_outermost_heavy_atom_ang": 0.1, "binding_energy_eV": {"r²SCAN": 78.36, "HSE06": 78.25, "PBEsol": 78.25}, "shifts": [{"from": "the substrate's own line", "eV": {"r²SCAN": 0.83, "HSE06": 0.85, "PBEsol": 0.77}, "initial-state_part_in_r²SCAN_eV": 0.61, "final-state_part_in_r²SCAN_eV": 0.22}], "in_r²SCAN": {"bader_charge_without_and_with_the_hole_e": [2.43, 2.76], "correction_for_the_hole's_images_already_included_eV": 3.4}}, {"line": "N 1s", "atom": "N7", "which_is": "surface N bonded to 2 Al, and to Mo of the species", "atoms_like_it_with_itself": 1, "bond_lengths_ang": {"Al": [1.89, 1.89], "species Mo": [1.83]}, "height_over_the_clean_face's_outermost_heavy_atom_ang": 0.1, "binding_energy_eV": {"r²SCAN": 401.69, "HSE06": 401.79, "PBEsol": 401.89}, "shifts": [{"from": "the substrate's own line", "eV": {"r²SCAN": 0.58, "HSE06": 0.67, "PBEsol": 0.54}, "initial-state_part_in_r²SCAN_eV": 0.85, "final-state_part_in_r²SCAN_eV": -0.27}], "in_r²SCAN": {"bader_charge_without_and_with_the_hole_e": [-1.71, -1.41], "correction_for_the_hole's_images_already_included_eV": 3.57}}, {"line": "Al 2p3/2", "atom": "Al8", "which_is": "surface Al bonded to 3 N, and to Cl of the species", "atoms_like_it_with_itself": 1, "bond_lengths_ang": {"N": [1.88, 1.92, 1.92], "species Cl": [2.17]}, "height_over_the_clean_face's_outermost_heavy_atom_ang": 0.1, "binding_energy_eV": {"r²SCAN": 78.51, "HSE06": 78.41, "PBEsol": 78.39}, "shifts": [{"from": "the substrate's own line", "eV": {"r²SCAN": 0.98, "HSE06": 1.01, "PBEsol": 0.91}, "initial-state_part_in_r²SCAN_eV": 0.81, "final-state_part_in_r²SCAN_eV": 0.17}], "in_r²SCAN": {"bader_charge_without_and_with_the_hole_e": [2.4, 2.65], "correction_for_the_hole's_images_already_included_eV": 3.42}}, {"line": "N 1s", "atom": "N9", "which_is": "surface N bonded to 4 Al", "atoms_like_it_with_itself": 1, "bond_lengths_ang": {"Al": [1.87, 1.87, 1.88, 1.93]}, "height_over_the_clean_face's_outermost_heavy_atom_ang": -0.1, "binding_energy_eV": {"r²SCAN": 400.93, "HSE06": 400.94, "PBEsol": 401.19}, "shifts": [{"from": "the substrate's own line", "eV": {"r²SCAN": -0.18, "HSE06": -0.18, "PBEsol": -0.17}, "initial-state_part_in_r²SCAN_eV": -0.36, "final-state_part_in_r²SCAN_eV": 0.18}], "in_r²SCAN": {"bader_charge_without_and_with_the_hole_e": [-2.39, -1.75], "correction_for_the_hole's_images_already_included_eV": 3.37}}], "agreement_of_the_functionals": {"shifts_whose_sign_they_agree_on": 9, "shifts_whose_sign_they_disagree_on": 0, "their_mean_span": "0.08 eV, or 4% of the shifts' mean size"}, "clean_face's_top_atoms'_binding_energies_in_r²SCAN_eV": ["N bonded to 3 Al, 0.0 Å deep: 400.17", "Al bonded to 3 N, 0.2 Å deep: 78.31", "Al bonded to 4 N, 0.8 Å deep: 77.14", "N bonded to 4 Al, 0.8 Å deep: 401.69"], "structure": {"about": "In Å, with z along the outward normal. The atoms with lines are numbered, and the rest of the species and the slab's nearest atoms follow.", "cell_ang": [[10.556, 0.0, 0.0], [-4.685, 8.773, 0.0], [0.0, 0.0, 23.0]], "atoms": ["Mo1 0.00 0.00 0.00", "Cl2 -1.38 2.65 0.24", "O3 0.91 -1.58 -0.17", "Cl4 1.40 1.16 1.38", "O5 -1.45 -0.45 0.70", "Al6 1.18 -2.27 -1.76", "N7 -0.26 0.40 -1.76", "Al8 -1.73 3.15 -1.85", "N9 -2.61 4.80 -2.00", "Al -4.23 4.29 -2.80", "Al -1.29 5.85 -2.81", "N 2.41 -1.28 -2.76", "N -0.35 -2.75 -2.74", "Al -1.87 0.05 -2.70", "Al 0.92 1.53 -2.72", "N -2.70 1.76 -2.73", "N -0.03 3.18 -2.74", "N -3.89 3.87 -4.60", "N -1.13 5.34 -4.61", "N 2.54 1.66 -1.92", "N -2.89 -1.23 -1.94", "Al 1.07 4.49 -2.08", "Al -4.41 1.57 -2.08", "N 0.26 6.05 -1.92", "Al -2.98 2.22 -4.58", "Al -0.26 3.67 -4.58", "N -1.53 -0.47 -4.51", "N -5.25 3.10 -1.91", "N 1.17 0.96 -4.52", "Al 3.38 0.11 -2.10", "Al -2.06 -2.78 -2.09", "Al -0.63 -2.15 -4.53", "Al 2.06 -0.72 -4.54"]}, "run_times": ["the ground state of a slab in VASP, in PBEsol and then r²SCAN and then HSE06, with its answer to a field (101 atoms): 930 s on 16 vCPUs (AMD EPYC).", "a core hole of a slab in VASP, in PBEsol and then r²SCAN and then HSE06, 9 runs (101 atoms): 299 to 642 s each on 16 vCPUs (AMD EPYC, Intel Xeon)."]}